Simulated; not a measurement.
{"formula": "LiSCN", "space_group": "Pnma", "property": "spin–orbit splittings at the band edges", "method": {"name": "r²SCAN with spin–orbit coupling", "program": "dft", "known_error": "In our tests on 11 semiconductors with no atom heavier than tellurium, r²SCAN's split-off energies were typically 5% under the measured ones (in Carrier and Wei, arXiv:cond-mat/0403409), while its gaps are usually too narrow, and its spin splittings have had only one test against measurement (Sakano et al., arXiv:1205.3005)."}, "notes": ["The bands, and so the gap, were made self-consistent with spin–orbit coupling, with no atom moved.", "The crystal has an inversion, which with time reversal keeps every level twofold, so no band's spins are split.", "Coordinates of k are in the reciprocal axes of the conventional cell.", "The remaining notes are on the crystal's structure and ground state.", "The gap in r²SCAN is typically 20 to 30% too narrow, by our tests."], "values": {"r²SCAN_gap_without_the_coupling_eV": 3.95, "r²SCAN_gap_with_the_coupling_eV": 3.95, "valence_top_at": "near k = (0, 0, 0.08)", "conduction_bottom_at": "near k = (0, 0.47, 0.25)", "valence_spin_splitting_meV": 0, "valence_spin_splitting_coefficient_α_eV_Å": 0, "conduction_spin_splitting_meV": 0, "conduction_spin_splitting_coefficient_α_eV_Å": 0}, "structure": {"cell": {"a": 12.436, "b": 3.668, "c": 5.292}, "sites": [["Li", "4c", 0.0929, 0.25, 0.0463], ["C", "4c", 0.3892, 0.25, 0.114], ["N", "4c", 0.4412, 0.25, 0.3008], ["S", "4c", 0.3154, 0.25, 0.862]], "relaxed_in": "r²SCAN", "starting_structure": "a calculated one from the Materials Project"}, "ground_state": {"method": "r²SCAN", "program": "dft", "energy_above_hull_meV_per_atom": 122, "magnetic_order": "none"}, "notes_on_the_results": {"notes": ["Without the coupling, neither edge is a threefold level that lies clear of the other bands, so no split-off energy is given."]}, "run_times": {"this_property": ["r²SCAN+SOC single point with band energies (16 atoms, 40 k-points, with a search for the band edges over many further k-points): 7 s on 16 vCPUs (AMD EPYC)."]}}